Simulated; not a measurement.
{"formula": "Mg4Ta2O9", "space_group": "P-3c1", "property": "the optical frequencies, with the atoms that move in each", "method": {"name": "lattice dynamics at Γ, starting from the crystal as relaxed in revTPSS", "program": "VASP 6.6.1", "run_in": "revTPSS", "as_run": ["VASP calculated the vibrations at Γ from displacements in revTPSS, for the relaxed crystal."], "in_general": "The harmonic frequencies at the zone centre of the primitive cell are calculated in the ground state's own method and magnetic order, for a metal or an insulator. They leave out the longitudinal shift, anharmonicity and the rest of the zone, so they can't show that a crystal is stable. Against 15 or more crystals' measurements, r²SCAN's and HSE06's highest frequency was typically 2 or 3% off, more if soft. Our DFT code gives the force constants, or VASP the forces on displaced atoms, from which our own scripts take them. The scripts impose the crystal's symmetry and the acoustic sum rule, and find the modes."}, "notes": ["VASP calculated the vibrations at Γ from displacements in revTPSS, for the relaxed crystal."], "structure": {"cell": {"a": 5.178, "c": 14.047}, "sites": [["Mg", "4d", "1/3", "2/3", 0.0167], ["Mg", "4d", "1/3", "2/3", 0.3092], ["Ta", "4c", 0, 0, 0.1427], ["O", "6f", 0.2882, 0, 0.25], ["O", "12g", 0.029, 0.3475, 0.9153]], "relaxed_in": "revTPSS", "starting_structure": "a measured one from the Crystallography Open Database"}, "values": {"lowest_optical_vibration_at_Γ_in_cm⁻¹": 75, "highest_vibration_at_Γ_without_the_longitudinal_shift_in_cm⁻¹": 804}, "notes_on_the_results": {"notes": ["Optical vibrations at Γ in cm⁻¹, each with the element that has the largest share of its kinetic energy: 75 (×2, 71% Ta), 80 (×2, 66% Ta), 115 (×2, 89% Ta), 116 (85% Ta), 186 (69% Ta), 188 (57% Mg), 193 (60% Ta), 207 (60% Mg), 213 (×2, 54% O), 216 (88% Mg), 232 (×2, 48% Mg), 244 (60% Mg), 248 (×2, 90% O), 259 (×2, 86% O), 270 (83% Mg), 282 (77% O), 292 (×2, 60% O), 299 (×2, 57% Mg), 300 (×2, 51% O), 312 (×2, 51% Mg), 317 (83% Mg), 319 (×2, 61% O), 325 (69% Mg), 329 (×2, 54% O), 346 (70% Mg), 355 (86% O), 355 (×2, 84% Mg), 355 (×2, 79% Mg), 366 (83% O), 374 (×2, 67% Mg), 376 (×2, 82% O), 381 (96% O), 387 (79% O), 394 (×2, 57% O), 402 (82% O), 407 (×2, 76% O), 410 (×2, 69% O), 422 (×2, 79% O), 427 (97% O), 446 (94% O), 458 (96% O), 473 (×2, 95% O), 474 (×2, 95% O), 502 (66% O), 570 (×2, 95% O), 570 (×2, 96% O), 604 (79% O), 619 (×2, 94% O), 621 (×2, 93% O), 621 (97% O), 627 (94% O), 667 (×2, 95% O), 668 (×2, 94% O), 682 (86% O), 752 (99% O), 798 (94% O), 801 (96% O), 804 (97% O). In a polar crystal these are the transverse frequencies.", "Each element's frequency in cm⁻¹, if one of its atoms moved in every primitive cell, all in step, with the other atoms held, as a root mean square over sites and directions: Mg 329, Ta 228 and O 486. The root mean square of all the frequencies at Γ, with the three acoustic ones as zero, is 421 cm⁻¹."]}, "run_times": {"this_calculation": ["VASP, revTPSS forces in one displaced cell for Γ phonons, 15 runs (30 atoms, 36 k-points): 2.9 to 6.0 min each on 16 vCPUs, summing to 58 min."]}}